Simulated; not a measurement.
{"formula": "C2H2CaO4", "space_group": "P4_32_12", "property": "piezoelectric response", "method": {"name": "r²SCAN+rVV10, from the Berry phases and stresses of strained cells, the Born charges and the vibrations at Γ, at 0 K, with the response to a field in r²SCAN", "program": "dft", "known_error": "In our tests of r²SCAN on three crystals like wurtzite, d₃₃ was 2 to 20% from the measured one, and a soft crystal's coefficients, or those whose electrons' and atoms' parts largely cancel, can be much further off."}, "notes": ["The H nuclei's zero-point motion is left out, and can change the response greatly where a hydrogen bond is short or a group of atoms turns easily.", "The coefficients are the independent ones of one domain, in Voigt's notation, with x along a and y in the plane of a and b. e is for a held strain, and d for a free crystal. Both change sign in the inverted crystal.", "The remaining notes are on the crystal's structure and ground state.", "The gap in r²SCAN+rVV10 is typically 20 to 30% too narrow, by our tests."], "caution": "Some of these results are doubtful; see the notes after them.", "values": {"largest_longitudinal_e_C_per_m2": 0.0, "largest_longitudinal_d_pC_per_N": 0.0, "largest_shear_d_pC_per_N": 4.4, "size_of_hydrostatic_d_pC_per_N": 0.0, "largest_longitudinal_g_mV_m_per_N": 0.0, "largest_thickness_coupling_k2_percent": 0.0, "largest_shear_thickness_coupling_k2_percent": 0.1, "largest_clamped_film_e31f_C_per_m2": 0.04, "largest_harvesting_figure_GPa": 0.03, "e_C_per_m2": {"e14": -0.03}, "d_pC_per_N": {"d14": -4.4}, "elastic_constants_GPa": {"C11": 115, "C12": 10.8, "C13": 21.1, "C33": 37.1, "C44": 7.1, "C66": 3.7}}, "structure": {"cell": {"a": 6.793, "c": 8.912}, "sites": [["Ca", "4a", 0.211, 0.211, 0], ["H", "8b", 0.1086, 0.6733, 0.1855], ["C", "8b", 0.1806, 0.701, 0.0766], ["O", "8b", 0.0552, 0.2784, 0.245], ["O", "8b", 0.1251, 0.7843, 0.4612]], "relaxed_in": "r²SCAN+rVV10", "starting_structure": "a measured one from the Crystallography Open Database"}, "ground_state": {"method": "r²SCAN+rVV10", "program": "dft", "energy_above_hull_meV_per_atom": 147, "magnetic_order": "none"}, "notes_on_the_results": {"notes": ["Its symmetry allows a shear response alone, and no longitudinal one. Of e₁₄, +0.02 comes from the electrons with the atoms held, and −0.05 from the atoms' shifts.", "A plate's most nearly longitudinal thickness vibration has a coupling k² of under 0.1%, however the plate is cut. A shear thickness vibration's k² is up to 0.1%, with the normal along (x, y, z) = (0.82, 0.00, 0.57). Its motion is along (x, y, z) = (0.00, 1.00, 0.00), with an e of 0.01 C/m² in size and a stiffness at zero field of 4.9 GPa.", "In a film that its substrate holds in the plane, the transverse coefficient e₃₁,f, which is the charge on its faces for a stretch in the plane, is up to 0.04 C/m² in size, with the film's normal along (x, y, z) = (0.22, 0.86, 0.46). The harvesting figure e₃₁,f²/ε is under 0.1 GPa.", "The largest shear coefficient of any cut is 4.4 pC/N in size, with the field along any direction normal to c, and the shear in the plane normal to the field. The crystal isn't polar, so an equal pressure on all sides gives no polarisation.", "No total e here reaches 0.1 C/m², and two programs' values can differ by 0.02 C/m², so e and the figures that follow from it are rough."]}, "run_times": {"this_property": ["r²SCAN+rVV10 finite-difference Γ-point phonons with their ground state (36 atoms, 36 k-points): 1.9 min on 16 vCPUs (AMD EPYC).", "r²SCAN DFPT permittivity and Born charges with their ground state (36 atoms, 36 k-points, further k-points of its own for the field's response): 15 s on 16 vCPUs (AMD EPYC).", "r²SCAN+rVV10 single point with Berry-phase polarisation (36 atoms, 48 k-points): 35 s on 4 vCPUs (Intel Xeon).", "r²SCAN+rVV10 single point with Berry-phase polarisation, 4 runs (36 atoms, 48 k-points): 6 to 24 s each on 16 vCPUs, summing to 50 s.", "Together these used 50 vCPU-minutes."]}}